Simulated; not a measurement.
{"formula": "Ba3Sr4O7", "space_group": "Immm", "property": "point defect", "of": {"defect": "K on Ba's site", "site": ["Ba", "4i", 0, 0, 0.1451]}, "method": {"name": "HSE06 supercell at one k-point, with the atoms held where r²SCAN left them after a search in PBEsol, and corrected for its size", "program": "VASP 6.6.1, with our DFT code for the band gap and the permittivities, and pydefect 0.10.1 for the correction", "known_error": "Only two deep acceptors' levels were checked, which were 0.06 and 0.13 eV deeper than measured; it binds localised holes less deeply than our study in r²SCAN, by up to 2 eV in the widest gaps."}, "notes": ["Charges from +1 to −1 were calculated, in a supercell of 84 atoms whose images lie 11.3 Å apart. There, at one mean-value k-point, away from Γ, VASP relaxed eleven defect structures with PBEsol, and then, with r²SCAN, the best at each charge that the defect held. A relaxation stops, often at its first step in the second functional, once it is predicted to gain under 4 meV more in the first or 8 meV in the second, and that gain is counted. One that runs out of steps may have up to 50 meV left. The size correction (after Kumagai and Oba) uses a static permittivity of 28 to 43 by axis. Of two sites it is on the one that is lowest at a charge of −1, by 0.07 eV in PBEsol. Its other charges were started only there, and on another site its levels may differ.", "This K has no valence electron left to give once the defect's charge is −1, so at +1 the further holes are on the host's atoms. Only the nearest neighbours are listed, so longer bonds may be left out.", "The remaining notes are on the crystal's structure and ground state.", "The gap in r²SCAN is typically 20 to 30% too narrow, by our tests."], "caution": "Some of these results are doubtful; see the notes after them.", "structure": {"cell": {"a": 3.763, "b": 5.336, "c": 26.466}, "sites": [["Ba", "2a", 0, 0, 0], ["Ba", "4i", 0, 0, 0.1451], ["Sr", "4i", 0, 0, 0.2852], ["Sr", "4i", 0, 0, 0.4282], ["O", "2d", 0.5, 0, 0.5], ["O", "4j", 0.5, 0, 0.0735], ["O", "4j", 0.5, 0, 0.2221], ["O", "4j", 0.5, 0, 0.3597]], "relaxed_in": "r²SCAN", "starting_structure": "a calculated one from the Materials Project"}, "values": {"host_band_gap_eV": 3.86, "stable_charges": null, "transition_levels": [{"charges": "+1/0", "above_valence_band_eV": null, "below_conduction_band_eV": null}, {"charges": "0/-1", "above_valence_band_eV": null, "below_conduction_band_eV": null}]}, "ground_state": {"method": "r²SCAN", "program": "our DFT code", "energy_above_hull_meV_per_atom": 36, "magnetic_order": "none"}, "notes_on_the_results": {"notes": ["VASP then ran HSE06 on three of the defect's structures and on the perfect cell, with the atoms held. Those are the states that were stable in r²SCAN or might become so, and the hybrid hasn't tested any other charge. The valence-band top is the perfect cell's highest level, moved by r²SCAN's step from its k-point to the true top, and the gap of 3.9 eV is HSE06's by our DFT code.", "As the Fermi level rises through the gap, the defect's charge seems to go from +1 to 0, then −1. (+1/0) isn't settled: at a charge of 0, the study in r²SCAN, with self-interaction taken out, traps its hole, and the hybrid binds it less than that study does, and by under 0.6 eV if at all, on a structure from that study. The charge of +1 may not be stable at all, since the state at a charge of 0 may lie lower. (0/−1) isn't settled: at a charge of 0, the study in r²SCAN, with self-interaction taken out, traps its hole, and the hybrid binds it less than that study does, and by under 0.6 eV if at all, on a structure from that study. Whatever that state's energy, the charges +1 and −1 cross 0.13 eV above the valence-band top and 3.73 eV below the conduction-band bottom, so the acceptor level is at least that deep.", "Counting from the valence-band top, the study from r²SCAN's energies, in the same gap, has (0/−1) at 0.57 eV. That study's energy at a charge of 0 isn't plain r²SCAN's, whose self-interaction tends to spread a carrier. The trapped hole's energy is taken from its orbital, as calculated in the same structure without that carrier.", "At a charge of −1, it has 6 O at 2.72 to 2.84 Å, where Ba had 6 O at 2.67 to 2.77 Å. At a charge of +1, it has 5 O at 2.44 to 2.97 Å, where Ba had 6 O at 2.67 to 2.77 Å (of which 1 O is now 2.99 Å away), and lies 0.4 Å off the site, and one O atom has moved 2.1 Å off its site, and two O have formed a bond of 1.51 Å.", "With self-interaction taken out, the study in r²SCAN traps a hole 0.57 eV from the valence-band top, at a charge of 0. Methods can differ by half an eV or more on such a carrier, even on one structure.", "These further numbers aren't settled. A state at a charge of 0 isn't counted, since a carrier is bound less than in r²SCAN with its self-interaction taken out. If it is counted, then by HSE06's own states, at +1, 0 and −1, (+1/0) lies 0.07 eV above the valence-band top, and (0/−1) lies 0.19 eV above the valence-band top. The energy of so spread a hole depends on the cell. At its one k-point, the perfect crystal's highest filled level lies 0.09 eV below the valence-band top, and the hole gains up to 0.08 eV by exchange with itself.", "No starting structure put a second hole into the first one's distortion, so a state with two may lie lower than any here, which would deepen its level or add one.", "HSE06 often makes so wide a gap too narrow, by a few tenths of an eV or, in the widest, by over 2 eV, so levels may lie further from one edge or both than is given, and one just inside the true gap may be missed."]}, "run_times": {"this_property": ["Our DFT code, r²SCAN single point (14 atoms, 48 k-points): 7 s on 4 vCPUs (Intel Xeon 6975P-C).", "Our DFT code, HSE06 single point with band energies (14 atoms, 49 k-points, bands at 3 k-points): 86 s on 16 vCPUs (AMD EPYC).", "Our DFT code, r²SCAN single point with band energies (14 atoms, 120 k-points, bands at 4 k-points): 12 s on 4 vCPUs (Intel Xeon 6975P-C).", "Our DFT code, r²SCAN DFPT Γ-point phonons, permittivity and Born charges with their ground state (14 atoms, 49 k-points, further k-points of its own for the field's response): 91 s on 4 vCPUs (Intel Xeon 6975P-C).", "pydefect, finite-size charge corrections, 19 runs: 2 to 7 s each on 4 vCPUs, summing to 63 s.", "Its runs, timed or not, include those on the perfect crystal, and the semilocal search for the defect's structures."]}}